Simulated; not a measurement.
{"formula": "CoPS3", "space_group": "C2/m", "property": "relaxed structure and ground state", "method": {"name": "r²SCAN0", "program": "dft", "in_general": "The crystal is relaxed with density functional theory in a plane-wave PAW code, using r²SCAN0, a hybrid of r²SCAN with a quarter of exact exchange, with spin. DFT starts from a learned potential's guess (PET-MAD or PET-OMat) where that lies near the starting structure, and from the starting structure too where the guess goes far. A few collinear magnetic orders are tried wherever a moment survives, and the relaxation keeps the starting symmetry unless such an order lowers it. All this is at 0 K, for perfectly ordered crystals, without zero-point energy, spin–orbit coupling, a Hubbard U or long-range dispersion forces. Here r²SCAN relaxes each crystal first and searches its magnetic orders. r²SCAN0 then relaxes it again on a coarser k-mesh, and its energy is corrected to the usual mesh by the change that r²SCAN shows between the two. In HSE06, where we tested it, that leaves an error of about 2 meV per atom in an insulator, and up to 20 in a metal. Where both functionals give a crystal no moments and a gap of over 0.15 eV, and r²SCAN shows that the coarser mesh displaces its structure, that is corrected in the same way.", "caveats": ["The hcp Co that was compared keeps the crystal's symmetry. In our tests in HSE06, a state of its d orbitals with lower symmetry lay up to 0.11 eV per atom below that, though still above fcc Co."]}, "notes": ["The hcp Co that was compared keeps the crystal's symmetry. In our tests in HSE06, a state of its d orbitals with lower symmetry lay up to 0.11 eV per atom below that, though still above fcc Co."], "structure": {"cell": {"a": 5.938, "b": 10.293, "c": 6.95, "beta": 106.63}, "sites": [["Co", "4g", 0, 0.167, 0], ["P", "4i", 0.4451, 0, 0.8379], ["S", "4i", 0.2476, 0, 0.2338], ["S", "8j", 0.2558, 0.1655, 0.7661]], "relaxed_in": "r²SCAN0", "starting_structure": "a calculated one from the Materials Project", "before_relaxation": {"space_group": "C2/m", "cell": {"a": 5.77, "b": 9.993, "c": 6.86, "beta": 106.34}, "sites": [["Co", "4g", 0, 0.1667, 0], ["P", "4i", 0.4443, 0, 0.8357], ["S", "4i", 0.2189, 0, 0.2182], ["S", "8j", 0.25, 0.1773, 0.7826]]}}, "values": {"volume_Å3_per_atom": 20.35, "density_g_per_cm3": 3.04, "formation_energy_eV_per_atom": -0.659, "band_gap_eV": 4.17, "least_direct_gap_eV": 4.19, "magnetic_order": "antiferromagnetic", "net_spin_moment_μB_per_formula_unit": 0.0, "largest_atomic_spin_moment_μB": 2.67}, "notes_on_the_results": {"notes": ["Relaxed CoPS₃: space group C2/m, 10 atoms in the primitive cell, 20.35 Å³ per atom, 3.04 g/cm³", "Neighbours: Co has 6 S (4 at 2.52 and 2 at 2.53 Å) [CoS₆ octahedron, angles 86 to 95°]. P has 3 S at 2.02 Å and 1 P at 2.16 Å. S1 has 1 P at 2.02 Å and 2 Co at 2.53 Å. S2 has 1 P at 2.02 Å and 2 Co at 2.52 Å. The shortest Co–Co distance is 3.42 Å.", "The strongest bonds, judged by their lengths, form layers, and the shortest contact between those is P–S at 4.02 Å.", "Formation energy: −0.659 eV per atom, from hcp Co (space group P6_3/mmc, antiferromagnetic in the lowest state that our search found in r²SCAN0, unlike the real metal), black P (space group Cmce; measured enthalpies usually start from red P or else from white P, which lies higher) and orthorhombic S₈ (space group Fddd).", "Magnetism: antiferromagnetic, with no net moment. Spins are opposed in 1/3 of the Co–Co pairs at 3.43 Å. The moments within atomic spheres, whose radii are about 0.4 of each atom's shortest bond and so grow with it, are Co ±2.67, S2 ±0.04 μB. r²SCAN searched the magnetic orders from 24 collinear starts, and its best with opposed spins was then relaxed in r²SCAN0, as were parallel spins. In r²SCAN0 it lies 11.5 meV per Co below them. In r²SCAN itself, the best order with opposed spins lies 36 meV per Co below parallel spins.", "r²SCAN had relaxed the crystal to 19.87 Å³ per atom.", "Band gap (r²SCAN0): 4.17 eV, indirect. The least direct gap is 4.19 eV. That is in the zone of the magnetic cell, which is twice as large as the crystal's primitive cell and folds its bands. On this structure r²SCAN's gap is 0.94 eV, and its least direct gap is 0.97 eV."]}, "run_times": {"this_calculation": ["The learned potential PET-OMat, first guess at the structure, which DFT may not use (10 atoms): 9 s on 4 vCPUs (AMD EPYC).", "r²SCAN single point, 3 runs (10 atoms): from 11 s (180 k-points, light settings) to 20 s (48 k-points, spin-polarised) on 4 vCPUs (Intel Xeon), summing to 46 s.", "r²SCAN single point, 32 runs (spin-polarised): from 4 s (10 atoms, 180 k-points, light settings) to 24 s (20 atoms, 120 k-points) on 16 vCPUs, summing to 5.2 min.", "r²SCAN relaxation, 12 runs (spin-polarised): from 12 s (20 atoms, 50 k-points, 7 steps) to 58 s (20 atoms, 270 k-points, 5 steps) on 16 vCPUs, summing to 5.8 min.", "r²SCAN0 single point, 3 runs (spin-polarised): from 46 s (20 atoms, 24 k-points) to 84 s (20 atoms, 32 k-points) on 16 vCPUs, summing to 3.3 min.", "PBEsol+U single point, 8 runs (spin-polarised): from 7 s to 13 s (both of those: 10 atoms, 18 k-points) on 4 vCPUs (Intel Xeon), summing to 79 s.", "PBEsol+U search for the lowest filling of the orbitals, 2 runs (spin-polarised, light settings): 42 s (20 atoms, 9 k-points) and 66 s (10 atoms, 18 k-points) on 4 vCPUs (Intel Xeon).", "r²SCAN0 single point, 2 runs (spin-polarised): 2.1 min (10 atoms, 4×4×4 k-mesh) and 11 min (20 atoms, 32 k-points) on 16 vCPUs.", "r²SCAN0 relaxation (20 atoms, 32 k-points, spin-polarised, 8 steps): 4.8 min on 16 vCPUs (AMD EPYC).", "r²SCAN0 relaxation (10 atoms, 4×4×4 k-mesh, spin-polarised, 8 steps): 10 min on 16 vCPUs (AMD EPYC).", "r²SCAN single point with band energies, 3 runs (20 atoms, 120 k-points, spin-polarised): from 14 s (bands at 10 k-points) to 38 s (bands at 115 k-points) on 16 vCPUs (AMD EPYC), summing to 72 s.", "r²SCAN0 single point with band energies (20 atoms, 24 k-points, bands at 3 k-points, spin-polarised): 67 s on 16 vCPUs (AMD EPYC).", "Together these used 12 vCPU-hours."]}}